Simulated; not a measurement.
{"formula": "Sr2CaLaSe4", "space_group": "P2/m", "property": "optical response and colour of a metal", "method": {"name": "r²SCAN+rVV10", "program": "dft", "known_error": "In our tests on 21 metals, its reflectance near 633 nm missed the measured one by 4 percentage points in the median, but by 19 to 28 in copper, TiN and AuAl₂, and in an earlier test by 38 in VN."}, "notes": ["The spectrum is that of independent particles, without local fields or spin–orbit coupling. The free electrons' damping isn't calculated, but taken as 0.1 eV. The transitions between bands are smeared by 0.1 eV, and their lifetimes, which would smooth peaks and dips, are left out.", "A reflectance is a flat surface's at normal incidence, and the colour is that of its mirror reflection in daylight. They and ε are means over polarisations. The film is free-standing and has that mean ε, and the sunlight is AM1.5G. The sphere is far smaller than the wavelength, and a value for a range is a mean over photon energy.", "r²SCAN+rVV10 misplaces the f levels of La, so the transitions from or to them are unreliable.", "The lowest plasmon is taken as the first energy at which ε₁ rises through zero with an ε₂ under 2, or under 5 if that zero is sharp. The strongest peak of energy loss can lie far higher."], "values": {"unscreened_plasma_energy_of_free_electrons_eV": 3.11, "least_unscreened_plasma_energy_over_polarisations_eV": 2.91, "polarisation_of_plasmon_and_onset": "none, as they are those of the mean ε", "lowest_plasmon_eV": 1.3, "interband_onset_eV": 0.81, "width_of_clear_window_above_plasmon_eV": 0.23, "reflectance_percent": {"450 nm": 14, "550 nm": 10, "633 nm": 7, "650 nm": 7}, "permittivity_at_633_nm": {"ε1": 2.8, "ε2": 0.65}, "interband_ε2": {"0.5 eV": 0.1, "0.75 eV": 0.54, "1 eV": 1.1, "1.25 eV": 0.53, "1.5 eV": 0.92, "2 eV": 0.48, "3 eV": 0.26, "5 eV": 6.5}, "colour_CIELAB": {"L*": 38, "a*": -2, "b*": -12, "C*": 12}, "sunlight_absorbed_by_an_opaque_piece_percent": 73, "daylight_through_a_10_nm_film_percent": 93, "width_of_hyperbolic_range_eV": 0.0, "absorption_of_a_small_sphere_in_water_um2_per_um3": {"400 to 700 nm": 2.3, "700 to 1350 nm": 21}, "mean_interband_ε2_from_800_to_2500_nm": 0.7}, "structure": {"cell": {"a": 7.479, "b": 4.305, "c": 7.51, "beta": 109.39}, "sites": [["Sr", "1a", 0, 0, 0], ["Sr", "1e", 0.5, 0.5, 0], ["Ca", "1f", 0, 0.5, 0.5], ["La", "1g", 0.5, 0, 0.5], ["Se", "2m", 0.2429, 0, 0.7388], ["Se", "2n", 0.2483, 0.5, 0.2572]], "relaxed_in": "r²SCAN+rVV10", "starting_structure": "a calculated one from the Alexandria database"}, "ground_state": {"method": "r²SCAN+rVV10", "program": "dft", "energy_above_hull_meV_per_atom": 43, "magnetic_order": "none"}, "notes_on_the_results": {"notes": ["The free electrons' plasma energy is 3.11 eV (3.2 along b, 3.2 at 53° from c and 2.9 at 33° from a). With the transitions between bands, the lowest plasmon lies at 1.30 eV, where the mean ε₁ rises through zero and ε₂, with the free electrons' part, is 0.97.", "Up to 8 eV, the mean ε₂ of the transitions between bands has local peaks of 1.4 at 0.9 eV, 1.1 at 1.6 eV and 8.3 at 6.5 eV. It first reaches 1 at 0.81 eV. It stays under 1 from the plasmon up to 1.53 eV, which is a clear window of 0.23 eV.", "Between 0.5 and 5 eV, a small sphere of it in water absorbs with its most prominent peak at 1.06 eV, where its cross-section for each volume is 74 μm² per μm³ and ε is −3.4 + 1.1i for the polarisation that absorbs most. The sphere's plasmon needs ε₁ near −3.5 and a small ε₂.", "From 7.00 eV to 7.42 eV, ε₁ is negative for one polarisation and positive for another, and that is the widest of several such stretches. But to count as hyperbolic it has to be larger in size than ε₂ in both, and no such range is 0.05 eV wide. Within that stretch it comes nearest at 7.32 eV, where ε is −0.42 + 6.3i along b and 0.53 + 7.0i at 19° from c."]}, "run_times": {"this_property": ["r²SCAN+rVV10 single point with independent-particle optics (8 atoms, 250 k-points, 144 bands, k·p interpolation between the k-points): 37 s on 16 vCPUs (AMD EPYC)."]}}